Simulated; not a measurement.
{"formula": "Ni3Pt2Cu2", "space_group": "C2/m", "property": "relaxed structure and formation energy", "method": {"name": "r²SCAN", "program": "dft", "known_error": "On magnetic metals in our tests, it missed measured formation enthalpies by 0.08 eV per atom and volumes by 2% on average. Its competing phases and elements may have used any of our builds. Put on one zero, their energies agreed within 0.13 meV per atom in nine of ten, but about one magnetic run in fifty ended in another state."}, "notes": ["A learned potential took the relaxation's first steps, and DFT finished it. No distortion of lower symmetry was looked for, except any that an order of spins or orbitals brings, so the crystal may be unstable against one.", "The values with spin–orbit coupling rest on a further run, with no atom moved and the spins started along c. All the others leave it out.", "The hull is built from a list of measured and predicted phases of these elements, in the same method. Most of those were relaxed by a learned potential and then loosely by DFT, which in a few left the potential's cell as it was.", "In our tests the cohesive energies of 22 transition metals missed by 0.4 eV per atom on average, and a compound carries its elements' errors in proportion.", "The states at the Fermi level are averaged over about 0.1 eV.", "A label such as Ni1 counts that element's sites, in the structure's order.", "The formation energy is relative to ferromagnetic fcc Ni, fcc Pt and fcc Cu.", "Our list of phases has no other structure of this formula, so none was compared.", "r²SCAN can give a metal moments that are too large, or that the real one lacks, and can choose the wrong order."], "values": {"formation_energy_eV_per_atom": -0.055, "energy_above_hull_meV_per_atom": 68, "cohesive_energy_eV_per_atom": 4.78, "band_gap_eV": 0.0, "states_at_fermi_level_per_eV_per_atom": 0.93, "unenhanced_sommerfeld_coefficient_mJ_per_K2_per_mol_of_atoms": 2.19, "density_g_per_cm3": 13.35, "volume_Å3_per_atom": 12.32, "magnetic_order": "ferromagnetic", "kind_of_order_is_decided_in_this_method": true, "net_moment_μB_per_formula_unit": 2.58, "formation_energy_with_spin_orbit_eV_per_atom": -0.053, "band_gap_with_spin_orbit_eV": 0.0, "states_at_fermi_level_with_spin_orbit_per_eV_per_atom": 0.97, "dimensions_of_bonding": 3, "is_polar": false, "nearest_neighbours_Å": {"Cu–Cu": 2.48, "Ni–Ni": 2.51, "Ni–Cu": 2.55, "Ni–Pt": 2.55}, "neighbours": {"Ni1": "2 Cu at 2.55 Å, 6 Pt at 2.60 Å and 4 Ni at 2.63 Å [cuboctahedron]", "Ni2": "3 Ni (1 at 2.51 and 2 at 2.63 Å), 4 Pt (1 at 2.55, 2 at 2.61 and 1 at 2.64 Å) and 5 Cu (2 at 2.56, 2 at 2.57 and 1 at 2.60 Å) [cuboctahedron]", "Pt": "7 Ni at 2.55 to 2.64 Å, 3 Cu (1 at 2.56 and 2 at 2.59 Å) and 2 Pt at 2.68 Å [cuboctahedron]", "Cu": "3 Cu (1 at 2.48 and 2 at 2.66 Å), 6 Ni at 2.55 to 2.60 Å and 3 Pt (1 at 2.56 and 2 at 2.59 Å) [cuboctahedron]"}, "lowest_mixture_of_other_formulas": [{"formula": "Ni3Pt", "space_group": "Pm-3m", "share_of_atoms": 0.571, "formation_energy_eV_per_atom": -0.09, "structure_is_from": "the Materials Project"}, {"formula": "PtCu3", "space_group": "Pm-3m", "share_of_atoms": 0.286, "formation_energy_eV_per_atom": -0.158, "structure_is_from": "the Materials Project"}, {"formula": "PtCu", "space_group": "R-3m", "share_of_atoms": 0.143, "formation_energy_eV_per_atom": -0.184, "structure_is_from": "the Materials Project"}], "energy_above_that_mixture_meV_per_atom": 68}, "structure": {"cell": {"a": 8.105, "b": 3.725, "c": 5.777, "beta": 98.55}, "sites": [["Ni", "2a", 0, 0, 0], ["Ni", "4i", 0.429, 0, 0.292], ["Pt", "4i", 0.2875, 0, 0.8496], ["Cu", "4i", 0.1369, 0, 0.4279]], "relaxed_in": "r²SCAN", "before_relaxation": {"source": "a calculated one from the Alexandria database", "space_group": "C2/m", "cell": {"a": 8.178, "b": 3.754, "c": 5.849, "beta": 98.85}, "sites": [["Ni", "2a", 0, 0, 0], ["Ni", "4i", 0.4291, 0, 0.2926], ["Pt", "4i", 0.2887, 0, 0.8501], ["Cu", "4i", 0.1377, 0, 0.4285]]}}, "run_times": {"relaxation_and_ground_state": ["The learned potential PET-OMat, first guess at the structure, which DFT may not use (7 atoms): 9 s on 4 vCPUs (AMD EPYC).", "r²SCAN single point, 2 runs (7 atoms): 14 s (108 k-points, spin-polarised) and 15 s (576 k-points, light settings) on 4 vCPUs.", "r²SCAN single point, 14 runs (spin-polarised): from 9 s (7 atoms, 576 k-points, light settings) to 44 s (14 atoms, 288 k-points, light settings) on 16 vCPUs, summing to 4.8 min.", "r²SCAN relaxation, 3 runs (spin-polarised): from 14 s (7 atoms, 480 k-points, 5 steps) to 64 s (14 atoms, 270 k-points, 6 steps) on 16 vCPUs (AMD EPYC), summing to 1.7 min.", "r²SCAN single point, 3 runs (14 atoms, 288 k-points, spin-polarised, light settings): 72 s to 5.6 min each on 16 vCPUs (AMD EPYC), summing to 8.0 min.", "r²SCAN single point with band energies, 2 runs (7 atoms, 1,296 k-points, bands at 355 k-points, spin-polarised): 28 to 32 s each on 16 vCPUs (AMD EPYC).", "r²SCAN single point with density of states (7 atoms, 240 k-points, 1,920-point k-mesh for the density of states, spin-polarised): 14 s on 16 vCPUs (AMD EPYC).", "r²SCAN+SOC single point with density of states (7 atoms, 240 k-points, 1,920-point k-mesh for the density of states): 52 s on 16 vCPUs (AMD EPYC).", "Together these used 4.5 vCPU-hours."]}}